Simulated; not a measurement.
{"formula": "AuAsTe2", "space_group": "P4/mmm", "property": "Mössbauer parameters", "of": {"nucleus": "197Au"}, "method": {"name": "r²SCAN+rVV10", "program": "dft", "known_error": "Those of linear gold(I) were 11 to 38% too small, and those of square-planar gold(III) up to 1.9 mm/s off, most of all where the measured one is near zero."}, "notes": ["Spin–orbit coupling is left out, which can move the gradients at and beside Au and Te. In our tests it moved some heavy elements' by next to nothing, and Bi's in Bi₂Se₃ by over half."], "structure": {"cell": {"a": 4.098, "c": 5.759}, "sites": [["Au", "1a", 0, 0, 0], ["As", "1d", 0.5, 0.5, 0.5], ["Te", "1b", 0, 0, 0.5], ["Te", "1c", 0.5, 0.5, 0]], "relaxed_in": "r²SCAN+rVV10", "starting_structure": "a calculated one from the Alexandria database"}, "values": {"sites": {"Au": {"isomer_shift_mm_per_s": null, "quadrupole_splitting_mm_per_s": 0.12}}}, "ground_state": {"method": "r²SCAN+rVV10", "program": "dft", "energy_above_hull_meV_per_atom": 80, "magnetic_order": "none"}, "notes_on_the_results": {"notes": ["The parameters are for atoms at rest. Velocities are for the γ ray of 77.3 keV. The splitting has the sign of eQVzz, for the ground level's tabulated quadrupole moment Q of +547 mb (Stone, IAEA, INDC(NDS)-0833, 2021).", "At Au the isomer shift comes out as +1.19 mm/s.", "At Au, a coarser mesh of k-points changes the quadrupole splitting by 0.04 mm/s.", "So its gradient, in 10²¹ V/m², isn't given as a value: Vzz = +1.17 along c (towards a neighbouring Te) and η = 0.", "By Löwdin's projections in the DFT code, Au's d orbitals hold 9.67 electrons, and dxy + dx²−y² − (dxz + dyz)/2 − dz² is +0.01, with z along the axis of Vzz. These counts move charge from anions to cations, so they compare only between sites with like neighbours, and to about 0.03 electron. A positive imbalance makes Vzz more positive, but uneven p orbitals, which aren't counted, often outweigh it.", "The isomer shift is against a source in Pt, from the density at the nucleus by a straight line that is fitted to the measured shifts of 12 sites. It misses those by nearly a fifth of their range, so the shift isn't given as a value."]}, "run_times": {"this_property": ["r²SCAN+rVV10 single point with electric field gradients (4 atoms, 10,108 k-points): 48 s on 4 vCPUs (Intel Xeon).", "r²SCAN+rVV10 single point with electric field gradients on a coarser k-mesh as a check (4 atoms, 3,920 k-points): 60 s on 4 vCPUs (Intel Xeon).", "r²SCAN+rVV10 single point (4 atoms, 2,048 k-points): 32 s on 4 vCPUs (Intel Xeon).", "Together these used 9.3 vCPU-minutes."]}}